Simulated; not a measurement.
{"formula": "Ca3Ni2", "space_group": "Cmmm", "property": "relaxed structure and formation energy", "method": {"name": "r²SCAN", "program": "dft", "known_error": "On magnetic metals in our tests, it missed measured formation enthalpies by 0.08 eV per atom and volumes by 2% on average. Its competing phases and elements may have used any of our builds. Put on one zero, their energies agreed within 0.13 meV per atom in nine of ten, but about one magnetic run in fifty ended in another state."}, "notes": ["A learned potential took the relaxation's first steps, and DFT finished it. No distortion of lower symmetry was looked for, except any that an order of spins or orbitals brings, so the crystal may be unstable against one.", "The hull is built from a list of measured and predicted phases of these elements, in the same method. Most of those were relaxed by a learned potential and then loosely by DFT, which in a few left the potential's cell as it was.", "In our tests the cohesive energies of 22 transition metals missed by 0.4 eV per atom on average, and a compound carries its elements' errors in proportion.", "The states at the Fermi level are averaged over about 0.1 eV.", "A label such as Ca1 counts that element's sites, in the structure's order.", "The formation energy is relative to fcc Ca and ferromagnetic fcc Ni."], "caution": "Some of these results are doubtful; see the notes after them.", "structure": {"cell": {"a": 4.026, "b": 15.036, "c": 4.217}, "sites": [["Ca", "2a", 0, 0, 0], ["Ca", "4j", 0, 0.3446, 0.5], ["Ni", "4i", 0, 0.2136, 0]], "relaxed_in": "r²SCAN", "before_relaxation": {"source": "a calculated one from the Alexandria database", "space_group": "Cmmm", "cell": {"a": 4.032, "b": 15.064, "c": 4.206}, "sites": [["Ca", "2a", 0, 0, 0], ["Ca", "4j", 0, 0.3452, 0.5], ["Ni", "4i", 0, 0.2101, 0]]}}, "values": {"formation_energy_eV_per_atom": -0.049, "energy_above_hull_meV_per_atom": 54, "cohesive_energy_eV_per_atom": 3.16, "band_gap_eV": 0.0, "states_at_fermi_level_per_eV_per_atom": 0.61, "unenhanced_sommerfeld_coefficient_mJ_per_K2_per_mol_of_atoms": 1.43, "density_g_per_cm3": 3.09, "volume_Å3_per_atom": 25.53, "magnetic_order": "antiferromagnetic", "kind_of_order_is_decided_in_this_method": false, "net_moment_μB_per_formula_unit": 0.0, "dimensions_of_bonding": 3, "is_polar": false, "nearest_neighbours_Å": {"Ni–Ni": 2.29, "Ca–Ni": 2.89}, "neighbours": {"Ca1": "2 Ni at 3.21 Å (180° apart) and 10 Ca (8 at 3.74 and 2 at 4.03 Å)", "Ca2": "6 Ni (2 at 2.89 and 4 at 3.04 Å) and 6 Ca (2 at 3.49 and 4 at 3.74 Å)", "Ni": "2 Ni at 2.29 Å (123° apart) and 7 Ca (2 at 2.89, 4 at 3.04 and 1 at 3.21 Å)"}, "lowest_mixture_of_other_formulas": [{"formula": "Ca4Ni3", "space_group": "C2/m", "share_of_atoms": 0.933, "formation_energy_eV_per_atom": -0.106, "structure_is_from": "our own calculations"}, {"formula": "Ca", "share_of_atoms": 0.067}], "energy_above_that_mixture_meV_per_atom": 51}, "notes_on_the_results": {"notes": ["The crystal lies 54 meV per atom above another structure of this formula, one from our own calculations in space group C2/m. That structure has a formation energy of −0.102 eV per atom and 27.0 Å³ per atom, and is listed with 10 atoms in its primitive cell. On its own mesh of k-points, that structure's gap is zero in r²SCAN.", "The relaxed crystal is itself among the listed phases, one from Alexandria.", "The magnetic order is undecided, since the lowest states are too close to rank with confidence. Only some starts reach its moments, and DFT often gives such a metal moments that the real one lacks, so this one's may not be real."]}, "run_times": {"relaxation_and_ground_state": ["The learned potential PET-OMat, first guess at the structure, which DFT may not use (5 atoms): 11 s on 4 vCPUs (AMD EPYC).", "r²SCAN single point, 17 runs: from 10 s (5 atoms, 280 k-points, light settings) to 2.2 min (5 atoms, 768 k-points, spin-polarised) on 4 vCPUs (AMD EPYC), summing to 9.2 min.", "r²SCAN single point, 5 runs (10 atoms, spin-polarised): from 9 s (144 k-points, light settings) to 24 s (384 k-points) on 16 vCPUs (AMD EPYC), summing to 65 s.", "r²SCAN relaxation, 3 runs (spin-polarised): from 21 s (5 atoms, 320 k-points, 6 steps) to 24 s (10 atoms, 384 k-points, 4 steps) on 16 vCPUs (AMD EPYC), summing to 66 s.", "r²SCAN single point with band energies (10 atoms, 384 k-points, bands at 176 k-points, spin-polarised): 46 s on 16 vCPUs (AMD EPYC).", "Together these used 85 vCPU-minutes."]}}